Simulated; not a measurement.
{"formula": "LaIn5Al", "space_group": "P4/mmm", "property": "plasma frequency and Fermi velocity", "method": {"name": "r²SCAN", "program": "The DFT code and BoltzTraP2 26.3.1", "known_error": "In our tests on 28 metals, its plasma frequencies missed the measured ones by 13% in the median and were mostly too high, most of all in the magnets Fe and FeSn, at 1.7 and 2.6 times the measured."}, "notes": ["BoltzTraP2 interpolated the bands from 4750 irreducible k-points. The sums over the Fermi surface are at 300 K, without spin–orbit coupling. The plasma frequency is Drude's, unscreened. All electrons are taken to have one mean free path λ, which isn't calculated. Correlations that make electrons heavier are left out."], "structure": {"cell": {"a": 4.933, "c": 7.573}, "sites": [["La", "1a", 0, 0, 0], ["In", "1c", 0.5, 0.5, 0], ["In", "4i", 0, 0.5, 0.2984], ["Al", "1b", 0, 0, 0.5]], "relaxed_in": "r²SCAN", "starting_structure": "a calculated one from the Alexandria database"}, "values": {"plasma_frequency_eV": 6.14, "rms_fermi_velocity_1e5_m_per_s": 9.38, "resistivity_times_mean_free_path_1e-16_ohm_m2": 13.0, "lowest_plasma_frequency_eV": 6.03, "highest_plasma_frequency_eV": 6.19, "resistivity_times_mean_free_path_along_best_axis_1e-16_ohm_m2": 12.6, "resistivity_times_mean_free_path_along_worst_axis_1e-16_ohm_m2": 13.3}, "ground_state": {"method": "r²SCAN", "program": "dft", "energy_above_hull_meV_per_atom": 54, "magnetic_order": "none"}, "notes_on_the_results": {"notes": ["The plasma frequency is 6.19 eV in the ab plane and 6.03 along c, with a root mean square of 6.14. On their own k-mesh, these sums have 0.43 states per eV and atom at the Fermi level.", "The resistivity times λ is 13.3 × 10⁻¹⁶ Ω m² in the ab plane and 12.6 along c, with a harmonic mean of 13.0."]}, "run_times": {"this_property": ["r²SCAN single point with band energies, 2 runs (7 atoms, 256 k-points): 18 s (bands at 50 k-points) and 22 s (bands at 126 k-points) on 4 vCPUs (AMD EPYC).", "r²SCAN single point with band energies, 10 runs (7 atoms, 256 k-points): from 6 s (bands at 280 k-points) to 35 s (bands at 1,764 k-points) on 16 vCPUs (AMD EPYC), summing to 2.8 min.", "BoltzTraP2, band interpolation and Boltzmann transport, 5 runs (7 atoms): from 8 s (4 bands, 50 irreducible k-points) to 33 s (5 bands, 1,764 irreducible k-points) on 4 vCPUs (Intel Xeon), summing to 85 s.", "BoltzTraP2, band interpolation and Boltzmann transport (7 atoms, 5 bands, 4,750 irreducible k-points): 99 s on 32 vCPUs (Intel Xeon).", "Together these used 1.8 vCPU-hours."]}}